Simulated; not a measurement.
{"formula": "Mg3ZnSe4", "space_group": "P-43m", "property": "self-trapping of a carrier as a small polaron", "of": {"carrier": "electron"}, "method": {"name": "r²SCAN+rVV10 supercell at one k-point, searched from several distortions in PBEsol, with the carrier's self-interaction avoided by taking its energy from an orbital of the distorted, neutral cell and its forces from a run with a twentieth of it, and corrected for the cell's size", "program": "VASP 6.6.1, with our DFT code for the permittivities, and pydefect 0.10.1 for the correction", "known_error": "In 34 cases in oxides and halides, of which only three were free holes, it agreed with measurement on whether a carrier traps itself."}, "notes": ["A starting distortion around a single atom was calculated for Zn, and for no other element.", "The remaining notes are on the crystal's structure and ground state.", "The gap in r²SCAN+rVV10 is typically 20 to 30% too narrow, by our tests."], "values": {"trapping_energy_eV": 0.0}, "structure": {"cell": {"a": 5.857}, "sites": [["Mg", "3c", 0, 0.5, 0.5], ["Zn", "1a", 0, 0, 0], ["Se", "4e", 0.2434, 0.2434, 0.2434]], "relaxed_in": "r²SCAN+rVV10", "starting_structure": "a calculated one from the Alexandria database"}, "ground_state": {"method": "r²SCAN+rVV10", "program": "our DFT code", "energy_above_hull_meV_per_atom": 31, "magnetic_order": "none"}, "notes_on_the_results": {"notes": ["The supercell has 48 atoms, and its images lie 10.1 Å apart. In that cell, at one mean-value k-point, away from Γ, VASP relaxed one starting distortion with PBEsol, and then with r²SCAN+rVV10 the lowest that stayed localised. In r²SCAN+rVV10, at that k-point, the undistorted cell's lowest empty orbital is 54% on Zn and 41% on Se, counting only what lies within spheres about the atoms, which would miss much of it if it is s-like.", "No self-trapped electron was found. Held on a single Zn (one with 4 Se neighbours), it costs 1.01 eV more than a free electron at the conduction-band bottom, and is on the verge of spreading out. So the trapping energy is given as 0. A large polaron, wider than the cell, isn't ruled out."]}, "run_times": {"this_property": ["Our DFT code, r²SCAN single point, 2 runs (8 atoms): 7 s (54 k-points) and 27 s (256 k-points) on 4 vCPUs.", "Our DFT code, r²SCAN single point with band energies, 2 runs (8 atoms, 54 k-points): 4 s (bands at 2 k-points) and 9 s (bands at 19 k-points) on 4 vCPUs.", "Our DFT code, r²SCAN DFPT Γ-point phonons, permittivity and Born charges with their ground state (8 atoms, 5×5×5 k-mesh, further k-points of its own for the field's response): 71 s on 4 vCPUs (Intel Xeon 6975P-C).", "pydefect, finite-size charge corrections, 2 runs: 2 to 3 s each on 4 vCPUs (AMD EPYC)."]}}